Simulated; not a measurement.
{"formula": "Ni3(PO4)2", "space_group": "P2_1/c", "property": "lattice thermal conductivity", "of": {"temperature_K": 300}, "method": {"name": "the phonons' Boltzmann equation with three-phonon, four-phonon and isotope scattering but none by spins, and wave-like tunnelling between branches, on forces from r²SCAN+U", "program": "The DFT code, phono3py 4.13 and FourPhonon 1.3, with our own scripts for the force constants", "known_error": "In our test of r²SCAN near 300 K on 44 crystals that are bonded in three dimensions, it lay typically 13% above single crystals' measured values and 50% above polycrystals', and one in ten was off by a factor of 2. None of those was a metal or a magnet, or held hydrogen."}, "notes": ["The conductivity is a mean over directions, for the perfect lattice as it is at 0 K, whether or not that survives to this temperature.", "The force constants were fitted to the forces in 70 randomly displaced supercells, with Born charges found by perturbation theory with PBEsol+U, on the crystal as relaxed in that, with a U of 6.2 eV on Ni.", "The strongest bonds set the cubic forces' share, which says little of a loosely held atom.", "The carriers' medians are weighted by the heat that each mode carries, and that of the free path needn't be the product of the other two. These medians follow whichever modes still carry the heat, so more scattering can raise them.", "Branches are counted from the lowest at each wavevector.", "The phonons' mesh has 189 wavevectors, and a listed mode's share of the heat is that of all its equivalent wavevectors together. The modes nearest Γ also stand for the longer waves that the mesh misses, so their shares, and those of the lowest frequencies, depend on the mesh.", "Tunnelling between branches is in the conductivity, and is left out of the shares of the heat and of the medians.", "The grains' walls are taken to scatter every phonon. The values by axis within one grain have the bulk crystal's tunnelling.", "An element's sites are numbered in the order in which the structure lists them.", "The heat capacity and the diffusivity too are the vibrations' alone.", "Wavevectors q are in the reciprocal axes of the conventional cell.", "The remaining notes are on the crystal's structure and ground state.", "In our tests on oxides of divalent Mn or Ni, the gap in r²SCAN with a U was mostly too narrow, by up to 1.8 eV.", "r²SCAN+U can choose the wrong magnetic order, or give one to a crystal that really has none."], "caution": "The crystal's structure or ground state is in some doubt; see the notes after the results.", "structure": {"cell": {"a": 5.833, "b": 4.705, "c": 10.119, "beta": 91.07}, "sites": [["Ni", "2a", 0, 0, 0], ["Ni", "4e", 0.2575, 0.0133, 0.7261], ["P", "4e", 0.249, 0.578, 0.9052], ["O", "4e", 0.0341, 0.7345, 0.838], ["O", "4e", 0.2325, 0.2452, 0.3986], ["O", "4e", 0.2437, 0.6922, 0.0478], ["O", "4e", 0.4489, 0.7003, 0.8269]], "relaxed_in": "r²SCAN+U (U = 2.4 eV on Ni)", "starting_structure": "a measured one from the Crystallography Open Database"}, "values": {"conductivity_W_per_m_K": 8.5, "conductivity_by_axis_W_per_m_K": {"a": 7.3, "b": 10, "c": 7.9}, "principal_conductivities_W_per_m_K": [6.2, 8.9, 10], "isotopically_pure_conductivity_W_per_m_K": 8.5, "conductivity_in_100_nm_grains_W_per_m_K": 5.3, "conductivity_by_axis_within_one_100_nm_grain_W_per_m_K": {"a": 4.4, "b": 6.5, "c": 5.0}, "frequency_below_which_heat_is_carried_in_100_nm_grains_cm-1": {"50%": 92, "90%": 188}, "percent_of_heat_by_the_lowest_three_branches_in_100_nm_grains": 62, "lattice_thermal_diffusivity_mm2_per_s": 3.3, "isochoric_heat_capacity_MJ_per_m3_K": 2.6, "heat_carriers": {"median_free_path_nm": 49, "median_speed_km_per_s": 3.5, "median_lifetime_ps": 11, "percent_of_heat_capacity_that_carries_half_the_heat": 0.76}, "frequency_below_which_heat_is_carried_cm-1": {"50%": 73, "90%": 150}, "percent_of_heat_by_frequency_cm-1": {"0 to 50": 22, "50 to 75": 32, "75 to 100": 16, "100 to 125": 13, "125 to 150": 6, "150 to 175": 3, "175 to 200": 2, "200 to 225": 2, "over 225": 4}, "percent_of_heat_by_branch": {"1": 25, "2": 28, "3": 21, "4": 8, "5": 5, "6": 2, "7 to 78": 11}, "modes_that_carry_the_most_heat": [{"branch": 3, "at": "q = (0, 1/9, 0)", "equivalent_wavevectors": 2, "frequency_cm-1": 57, "speed_km_per_s": 7.0, "lifetime_ps": 44, "percent_of_heat": 6.3}, {"branch": 2, "at": "q = (0, 1/9, 1/3)", "equivalent_wavevectors": 4, "frequency_cm-1": 52, "speed_km_per_s": 3.8, "lifetime_ps": 36, "percent_of_heat": 3.7}, {"branch": 2, "at": "q = (1/7, 0, 0)", "equivalent_wavevectors": 2, "frequency_cm-1": 30, "speed_km_per_s": 3.6, "lifetime_ps": 89, "percent_of_heat": 3.6}, {"branch": 3, "at": "q = (1/7, 0, 0)", "equivalent_wavevectors": 2, "frequency_cm-1": 52, "speed_km_per_s": 6.5, "lifetime_ps": 25, "percent_of_heat": 3.2}, {"branch": 2, "at": "q = (1/7, 1/9, 0)", "equivalent_wavevectors": 4, "frequency_cm-1": 46, "speed_km_per_s": 4.0, "lifetime_ps": 32, "percent_of_heat": 2.8}, {"branch": 1, "at": "q = (0, 0, 1/3)", "equivalent_wavevectors": 2, "frequency_cm-1": 42, "speed_km_per_s": 3.7, "lifetime_ps": 42, "percent_of_heat": 2.8}, {"branch": 3, "at": "q = (1/7, 1/9, 0)", "equivalent_wavevectors": 4, "frequency_cm-1": 74, "speed_km_per_s": 6.3, "lifetime_ps": 11, "percent_of_heat": 2.5}, {"branch": 3, "at": "q = (0, 0, 1/3)", "equivalent_wavevectors": 2, "frequency_cm-1": 70, "speed_km_per_s": 5.7, "lifetime_ps": 15, "percent_of_heat": 2.2}], "heat_capacity_weighted_anharmonic_linewidth_percent_of_frequency": 1.5, "cubic_forces_at_classical_thermal_displacements_percent_of_harmonic": 13, "four_phonon_percent_of_heat_carrying_phonons_scattering": 4, "tunnelling_percent_of_conductivity": 4}, "ground_state": {"method": "r²SCAN+U", "program": "dft", "energy_above_hull_meV_per_atom": 0, "magnetic_order": "ferrimagnetic", "kind_of_order_is_decided_in_this_method": false}, "notes_on_the_results": {"notes": ["The direction of the lowest principal value lies 39° from the normal to b and c.", "The forces are those of the ferrimagnetic state that was calculated, at 0 K. Its spins then have less symmetry than the crystal, so the fit averages the force constants over their domains, and misses the harmonic forces by 0.4%. Heat that the spins carry is left out, and so is their scattering of phonons. That scattering would lower the lattice's part, above all where the spins are disordered. In our test at 300 K, MnF₂, MnO and MnTe, and NiO and Fe₂O₃ with a U, came out at 0.7 to 1.4 times their measured conductivities, but Cr₂O₃ at 3.4 times.", "The conductivity would be 4% higher without four-phonon scattering, and unchanged in the relaxation-time approximation.", "Our own correction for the longest sound waves, which phono3py's mesh samples poorly, gives 17% of the conductivity.", "Tunnelling isn't calculated again for the mean values without four-phonon scattering, with one isotope of each element and in grains, but is held at 0.33 W/(m K).", "By the fitted force constants, the lowest optical mode at Γ is 112 cm⁻¹, moving the atoms mostly along a, with 50% of its kinetic energy on Ni (39% on Ni1 and 11% on Ni2), 33% on O (11% on O3) and 17% on P; and the lowest mode of the waves that double the cell, at q = (0, 0, 1/2), is 61 cm⁻¹, with 50% of its kinetic energy on Ni (35% on Ni2 and 16% on Ni1), 33% on O and 16% on P.", "A separate calculation of its harmonic spectrum, by frozen waves, found no imaginary mode at its own wavevectors.", "The remaining notes are on the crystal's structure and ground state.", "The magnetic order is undecided, since the lowest states are too close to rank with confidence.", "The gap depends on the order: in r²SCAN+U and on the same k-points, another state, with opposed spins and no net moment, has a gap that is 0.06 eV wider."]}, "run_times": {"this_property": ["Drawing of randomly displaced supercells: 2 s on 4 vCPUs (AMD EPYC).", "r²SCAN+U single point, 53 runs (spin-polarised): from 53 s (130 atoms, 2 k-points) to 4.5 min (130 atoms, 4 k-points) on 4 vCPUs, summing to 1.9 h.", "r²SCAN+U single point, 12 runs (spin-polarised): from 23 s (104 atoms, 3 k-points) to 80 s (78 atoms, 12 k-points) on 16 vCPUs, summing to 9.6 min.", "r²SCAN+U single point, 9 runs (spin-polarised): from 4 s (78 atoms, 2×2×2 k-mesh) to 5 s (130 atoms, 6 k-points) on one H100 GPU, summing to 36 s.", "PBEsol+U single point, 2 runs (26 atoms, spin-polarised): 33 s (36 k-points) and 59 s (144 k-points) on 4 vCPUs.", "PBEsol+U relaxation (26 atoms, 36 k-points, spin-polarised, 5 steps): 14 s on 16 vCPUs (AMD EPYC).", "PBEsol+U single point with band energies, 3 runs (26 atoms, 144 k-points, spin-polarised): from 85 s (bands at 15 k-points) to 5.2 min (bands at 94 k-points) on 4 vCPUs (Intel Xeon), summing to 9.3 min.", "PBEsol+U DFPT permittivity and Born charges with their ground state (26 atoms, 36 k-points, 144-point k-mesh for the field's response in a reduced basis, spin-polarised): 2.4 min on one H100 GPU.", "phono3py and FourPhonon, phonon Boltzmann transport with three-phonon scattering and randomly sampled four-phonon processes, after a fit of force constants to given forces (26 atoms, 189 three-phonon q-points): 6.7 min on 16 vCPUs (Intel Xeon).", "Together these used 13 vCPU-hours and 3.0 min of an H100."]}}